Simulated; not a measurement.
{"formula": "Y6Cu2Au", "space_group": "Immm", "property": "orbital make-up of the electronic states", "method": {"name": "r²SCAN, with Löwdin's projections of the states", "program": "our DFT code", "known_error": "In our tests on 61 crystals, our DFT code and VASP agreed within 0.05 eV on a centre and 1 point on a share nine times in ten, but another choice of orbitals often changes a share by 10 to 60% of itself, and typically moves a centre by 0.1 eV, or by 0.3 for an early metal's d and 0.7 for a metal's p."}, "notes": ["Our DFT code projects the states on free atoms' orbitals, made orthogonal by Löwdin's method, and our own script averages over energy, so counts and shares are approximate.", "A shell's centre is the mean energy of the middle 80% of its filled states, over all its element's atoms, and its marks are the means around their 10% and 90% points. Its count includes its share of the bonds, so a formally empty shell has one too.", "Energies are from the Fermi level, and states are counted down to −12 eV, or −17 for Y 4d. A shell may have gaps between its marks, so its centre is a mean and needn't be a level. Weight in a distant band can pull a mark far out, and the centre too.", "Densities of states are of both spins, and are converged to about 5%, except beside narrow peaks and in dips. Those at the Fermi level are averaged over about 0.1 eV, so beside a steep edge they take in its tail.", "The rest of the states lies in shells that aren't named, such as most elements' outer s, or in no orbital, as between the atoms. Most metals' empty p shells aren't projected on, so their neighbours' counts and shares take in part of that weight.", "The d shell of Y is wide enough to take in part of the neighbours' states, so its weight in the filled states and at the Fermi level can be too high.", "These states are calculated without spin–orbit coupling, which would split Au 5d."], "values": {"filled_shells": {"Y 4d": {"electrons_per_atom": 2.1, "centre_eV": -1.39, "lower_mark_eV": -4.2, "upper_mark_eV": -0.2}, "Cu 3d": {"electrons_per_atom": 9.7, "centre_eV": -3.43, "lower_mark_eV": -3.9, "upper_mark_eV": -2.9}, "Au 5d": {"electrons_per_atom": 9.5, "centre_eV": -4.85, "lower_mark_eV": -5.2, "upper_mark_eV": -4.4}}, "states_at_the_fermi_level_per_eV_per_atom": 0.81, "mean_states_per_eV_per_atom_in_ranges_from_the_fermi_level": {"−1.5 to 0 eV": 0.78, "−0.3 to 0 eV": 1.07, "0 to 0.3 eV": 0.76, "0 to 1.5 eV": 1.15}, "shares_at_the_fermi_level_percent": {"Y 4d": 72, "Cu 3d": 2, "Au 5d": 1, "the rest": 25}, "states_at_the_fermi_level_per_eV_per_atom_of_its_element": {"Y 4d": 0.88, "Cu 3d": 0.07, "Au 5d": 0.1}}, "structure": {"cell": {"a": 9.529, "b": 9.752, "c": 9.844}, "sites": [["Y", "8l", 0, 0.3125, 0.2452], ["Y", "8m", 0.1984, 0, 0.1724], ["Y", "8n", 0.2756, 0.322, 0], ["Cu", "4g", 0, 0.144, 0], ["Cu", "4i", 0, 0, 0.3799], ["Au", "2b", 0, 0.5, 0.5], ["Au", "2d", 0.5, 0, 0.5]], "relaxed_in": "r²SCAN", "starting_structure": "a calculated one from the Alexandria database"}, "ground_state": {"method": "r²SCAN", "program": "our DFT code", "energy_above_hull_meV_per_atom": 45, "magnetic_order": "none"}, "notes_on_the_results": {"notes": ["Within 1.5 eV of the Fermi level the density of states, per eV and atom and averaged over about 0.1 eV, is highest (1.48) at +1.25 eV. Within 1.5 eV of the Fermi level it is lowest (0.37) at the lower end of that range."]}, "run_times": {"this_property": ["Our DFT code, r²SCAN single point with density of states (18 atoms, 5×5×5 k-mesh, 10×10×10 k-mesh for the density of states): 2.3 min on 16 vCPUs (Intel Xeon)."]}}